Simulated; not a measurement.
{"formula": "Mn2Pt4Zn3", "space_group": "C2/m", "property": "altermagnetism and spin splitting", "method": {"name": "r²SCAN", "program": "dft", "known_error": "Its classing of a given order agreed with a second analysis for all 137 antiferromagnets in our tests, so it is as sure as the calculated order and structure."}, "notes": ["The values leave out spin–orbit coupling.", "The remaining notes are on the crystal's structure and ground state.", "r²SCAN can give a metal moments that are too large, or that the real one lacks, and can choose the wrong order."], "structure": {"cell": {"a": 8.227, "b": 3.971, "c": 8.198, "beta": 103.72}, "sites": [["Mn", "4i", 0.3252, 0, 0.7789], ["Pt", "4i", 0.0148, 0, 0.331], ["Pt", "4i", 0.336, 0, 0.1118], ["Zn", "2a", 0, 0, 0], ["Zn", "4i", 0.3422, 0, 0.4454]], "relaxed_in": "r²SCAN", "starting_structure": "a calculated one from the Alexandria database"}, "values": {"is_altermagnet": false, "largest_spin_moment_within_a_sphere_μB": 3.99}, "ground_state": {"method": "r²SCAN", "program": "dft", "energy_above_hull_meV_per_atom": 50, "magnetic_order": "antiferromagnetic"}, "notes_on_the_results": {"notes": ["In the calculated order, spins are parallel out to 4.06 Å, and opposed in all of the Mn–Mn pairs at 4.56 Å and in none at 4.87 Å. The real crystal's pattern can be another.", "It isn't an altermagnet, since a translation takes one spin's atoms to the other's, which makes the two spins' bands the same at every k-point. None of the orders that were searched is one."]}}